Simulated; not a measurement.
{"formula": "Na2SrV4O12", "space_group": "P4/nbm", "property": "lattice thermal conductivity", "of": {"temperature_K": 600}, "method": {"name": "the phonons' Boltzmann equation with three-phonon, four-phonon and isotope scattering, and wave-like tunnelling between branches, on forces from r²SCAN", "program": "The DFT code, phono3py 4.13 and FourPhonon 1.3, with our own scripts for the force constants", "known_error": "In our tests near 300 K, some in PBEsol, crystals that were too anharmonic for this method or had imaginary modes came out at 0.3 to 4 times the measured value."}, "notes": ["An element's sites are numbered in the order in which the structure lists them.", "Wavevectors q are in the reciprocal axes of the conventional cell.", "The remaining notes are on the crystal's structure and ground state.", "In a chromate or an alkali metal's vanadate, the gap in r²SCAN can be too wide, as four were by 15 to 23% in our tests."], "caution": "Some of these results are doubtful; see the notes after them.", "structure": {"origin_choice": 2, "cell": {"a": 10.561, "c": 4.97}, "sites": [["Na", "4e", 0, 0, 0], ["Sr", "2a", 0.25, 0.25, 0], ["V", "8l", 0.5332, 0.25, 0.5], ["O", "8m", 0.1326, 0.8674, 0.3451], ["O", "16n", 0.0529, 0.1818, 0.2651]], "relaxed_in": "r²SCAN", "starting_structure": "a measured one from the Crystallography Open Database"}, "values": {"conductivity_W_per_m_K": null}, "ground_state": {"method": "r²SCAN", "program": "dft", "energy_above_hull_meV_per_atom": 0, "magnetic_order": "none"}, "notes_on_the_results": {"notes": ["The conductivity isn't settled, since the calculation gives its phonons a mean width of 11.4% of their frequencies, which is too wide for the method, whose limit is 8%. That width may be the method's error, since the crystal has stiff bonds, with phonons up to 1021 cm⁻¹, and where such bonds swing, as in a molecular ion, this method can overstate four-phonon scattering. Without four-phonon scattering, whose calculated rates are unsure once they are so high, the mean width would be 4.7%. The fitted force constants give no imaginary phonon.", "The solution itself came to 1.10 W/(m K), as a mean over directions. That and the figures below may be far off, and count as no values. In our tests, crystals that were too anharmonic mostly came out at 0.4 to 0.9 times their measured conductivities, but CuI at 4 times. The force constants were fitted to the forces in 38 randomly displaced supercells, with Born charges found by perturbation theory with r²SCAN.", "By direction, the solution came to 1.16 W/(m K) in the plane of a and b, and 0.99 along c.", "The heat capacity is 2.57 MJ/(m³ K). In displacements as large as classical thermal motion's, the cubic forces are 21% of the harmonic ones. The strongest bonds set that figure, which says little of a loosely held atom. Over all the modes, most of which carry little heat, the phonons' widths are on average 11.4% of their frequencies, and would be 4.7% without four-phonon scattering. Four-phonon collisions make 34% of the scattering of those that carry the heat.", "Half of the heat is carried by phonons below 56 cm⁻¹, and nine tenths below 773, in a spectrum that reaches 1021 and whose widest gap runs from 389 to 521. Half is carried by free paths of over 4.9 nm, in modes that hold 1.1% of the heat capacity. Half is carried by phonons that are faster than 2.4 km/s, and half by those that live longer than 2.1 ps. These medians follow whichever modes still carry the heat, so more scattering can raise them.", "By frequency, in steps of 100 cm⁻¹ from zero, the shares of the heat are 73, 8, 5, 3, 0, 0, 0, 2 and 6%, with 3% above 900. By branch, counted from the lowest at each wavevector, the first 6 carry 22, 19, 9, 11, 5 and 3%, and the other 108 together 32%.", "These are the 8 modes with the largest shares of the heat on this mesh of 81 wavevectors, each with its number of equivalent wavevectors, its frequency, speed and lifetime, and their joint share: branch 4 at q = (1/3, 0, 0), ×4, 54 cm⁻¹, 4.8 km/s, 2.4 ps, 8.1%; branch 1 at q = (1/3, 0, 1/9), ×8, 33 cm⁻¹, 2.4 km/s, 4.4 ps, 6.1%; branch 2 at q = (1/3, 0, 1/9), ×8, 36 cm⁻¹, 2.9 km/s, 2.7 ps, 5.2%; branch 1 at q = (1/3, 1/3, 1/9), ×8, 44 cm⁻¹, 2.5 km/s, 3.2 ps, 4.2%; branch 3 at q = (0, 0, 1/9), ×2, 32 cm⁻¹, 4.0 km/s, 5.1 ps, 3.6%; branch 2 at q = (1/3, 0, 2/9), ×8, 52 cm⁻¹, 2.6 km/s, 2.6 ps, 3.0%; branch 6 at q = (1/3, 1/3, 0), ×4, 72 cm⁻¹, 4.2 km/s, 1.2 ps, 2.6%; branch 2 at q = (1/3, 1/3, 1/9), ×8, 46 cm⁻¹, 2.0 km/s, 3.2 ps, 2.5%. The modes nearest Γ also stand for the longer waves that the mesh misses, so their shares, and those of the lowest frequencies, depend on the mesh. The four-phonon rates are sampled at random, so the lifetime and share of a mode that is scattered mostly that way can be far off.", "It would be 35% higher without four-phonon scattering, the same with one isotope of each element, and the same by relaxation times. Tunnelling between modes gives 51% of it, or 0.57 W/(m K), which is left out of the shares of the heat above. Our own correction for the longest sound waves, which phono3py's mesh samples poorly, gives 8% of the conductivity. In grains of 100 nm, whose walls scatter every phonon, it is 1.07 W/(m K), or 97% as much. That includes 0.57 W/(m K) of tunnelling, which was calculated again with the walls' scattering added to the modes' widths. Of the heat in those grains, tunnelling aside, half is carried below 57 cm⁻¹ and nine tenths below 784, and the lowest three branches carry 48%. With tunnelling, the conductivity within such a grain is 1.13 W/(m K) along a, 1.13 along b and 0.95 along c. Tunnelling isn't calculated again for the mean values without four-phonon scattering and with one isotope of each element, but is held at 0.57 W/(m K).", "By the fitted force constants, the lowest optical mode at Γ is 48 cm⁻¹, with 59% of its kinetic energy on O (53% on O2), 24% on V and 17% on Sr; and the lowest mode of the waves that double the cell, at X, is 40 cm⁻¹, with 40% of its kinetic energy on O (28% on O2 and 12% on O1), 35% on V and 17% on Sr. Under 40 cm⁻¹ the fit can be off by tens of cm⁻¹, and can hide a weak instability. A mode can be low because its atoms are heavy, so these shares needn't show which atom is held most loosely.", "At 600 K its phonons are strongly damped. Heat then also shifts their frequencies, which is left out, and can change the value by a third or more. The widths and the four-phonon share may be too high, and the conductivity too low, since the crystal has stiff bonds, with phonons up to 1021 cm⁻¹, and where such bonds swing, as in a molecular ion, this method can overstate four-phonon scattering.", "A separate calculation of its harmonic spectrum, by frozen waves, found no imaginary mode at its own wavevectors."]}, "run_times": {"this_property": ["Drawing of randomly displaced supercells: 2 s on 4 vCPUs (Intel Xeon).", "r²SCAN single point, 38 runs: from 8 s (152 atoms, 1 k-point) to 44 s (190 atoms, 4 k-points) on 16 vCPUs (AMD EPYC), summing to 14 min.", "r²SCAN single point, 4 runs (114 atoms, 1 k-point): 23 to 25 s each on 4 vCPUs (AMD EPYC), summing to 96 s.", "r²SCAN DFPT permittivity and Born charges with their ground state (38 atoms, 24 k-points, further k-points of its own for the field's response): 21 s on 16 vCPUs (AMD EPYC).", "phono3py and FourPhonon, phonon Boltzmann transport with three-phonon scattering and randomly sampled four-phonon processes, after a fit of force constants to given forces (38 atoms, 81 three-phonon q-points): 3.2 min on 16 vCPUs (AMD EPYC).", "Together these used 4.7 vCPU-hours."]}}